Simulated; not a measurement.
{"formula": "BaLaCuO3", "space_group": "Cmcm", "property": "surface energy and band edges", "of": {"face": "(0 1 0)", "termination": "Ba, with CuO2 at 1.10 Å beneath it as cut"}, "method": {"name": "r²SCAN on a slab, with HSE06 for the band edges that are marked so", "program": "dft", "known_error": "In our tests on ten faces, ionisation energies were on average 0.4 eV off in HSE06 and 0.8 in r²SCAN, and up to 1.1 and 1.7 too low (MgO), and seven faces' affinities 0.3 and 0.4 eV off on average, and up to 0.9 and 1.2; the surface energy is untested."}, "notes": ["The band edges are the crystal's own, and leave out the face's states in the gap.", "The cut breaks no bond between nearest neighbours.", "The slab is bare and stoichiometric. A learned potential (PET-OMat) chose its cut and starting positions, from which r²SCAN relaxed it, with its middle held. A reconstruction may have been missed.", "The remaining notes are on the crystal's structure and ground state.", "r²SCAN binds monovalent Cu in oxides too weakly against divalent Cu and the metal, by about 0.1 eV for each Cu atom in our test against measurement. So it makes Cu₂O unstable against CuO and Cu, though the real one is stable.", "r²SCAN puts Cu's and Ag's filled d levels too high, so such a compound's gap is typically 0.8 to 1.5 eV too narrow, and can close."], "structure": {"cell": {"a": 3.969, "b": 13.533, "c": 8.491}, "sites": [["Ba", "4c", 0, 0.3051, 0.25], ["La", "4a", 0, 0, 0], ["Cu", "4c", 0, 0.6123, 0.25], ["O", "4c", 0, 0.9215, 0.25], ["O", "8f", 0, 0.3862, 0.5395]], "relaxed_in": "r²SCAN", "starting_structure": "a calculated one from the Alexandria database", "slab": {"atoms": 36, "thickness_A": 20.3, "surface_cell": {"a": 3.97, "b": 8.49, "gamma": 90.0}}}, "values": {"surface_energy_J_per_m2": 0.39, "ionisation_energy_eV": 2.59, "electron_affinity_eV": -0.03, "ionisation_energy_hse06_eV": 3.46, "electron_affinity_hse06_eV": -0.32, "filled_surface_states_above_valence_top_eV": 0.21, "tensile_surface_stress_averaged_over_directions_N_per_m": 0.4, "outer_atoms_move_out_from_slab_middle_A": {"Ba": -0.12}}, "ground_state": {"method": "r²SCAN", "program": "dft", "energy_above_hull_meV_per_atom": 41, "magnetic_order": "none"}, "notes_on_the_results": {"notes": ["The slab's lowest empty level lies 0.7 eV below the crystal's conduction band. It isn't counted as a state of the face, since it is bound by under 0.7 eV, if at all, and so probably spreads into the vacuum."]}, "run_times": {"this_property": ["The learned potential PET-OMat, first guess at the structure, which DFT may not use (12 atoms): 8 s on 4 vCPUs (Intel Xeon).", "The learned potential PET-OMat, screening and relaxations of candidate slabs, 3 runs (at most 128 atoms): from 65 s (1 face) to 8.6 min (14 faces) on 16 vCPUs (AMD EPYC), summing to 13 min.", "r²SCAN relaxation in a fixed cell, 6 runs (cell with vacuum): from 15 s (24 atoms, 10 k-points, 7 steps) to 77 s (108 atoms, 4 k-points, 7 steps) on 16 vCPUs, summing to 4.0 min.", "r²SCAN single point, 7 runs: from 9 s (12 atoms, 81 k-points) to 54 s (72 atoms, 2 k-points, cell with vacuum) on 4 vCPUs, summing to 3.7 min.", "r²SCAN single point, 5 runs (cell with vacuum): from 10 s (36 atoms, 18 k-points) to 35 s (108 atoms, 6 k-points) on 16 vCPUs (AMD EPYC), summing to 2.1 min.", "r²SCAN single point with band energies, 3 runs (cell with vacuum): from 42 s (36 atoms, 18 k-points, bands at 26 k-points) to 1.9 min (72 atoms, 9 k-points, bands at 14 k-points) on 16 vCPUs, summing to 4.4 min.", "r²SCAN single point with band energies (12 atoms, 48 k-points, bands at 1 k-point): 18 s on 4 vCPUs (Intel Xeon).", "HSE06 single point with band energies (12 atoms, 48 k-points, bands at 2 k-points): 30 s on 16 vCPUs (AMD EPYC).", "HSE06 single point, 3 runs (cell with vacuum): from 37 s (24 atoms, 8 k-points) to 3.5 min (48 atoms, 4 k-points) on 16 vCPUs, summing to 5.6 min.", "Together these used 8.1 vCPU-hours.", "These runs were for 3 cuts of its faces together."]}}